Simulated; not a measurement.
{"formula": "TiV2Ga", "space_group": "Cmcm", "property": "altermagnetism and spin splitting", "method": {"name": "r²SCAN", "program": "dft", "known_error": "Its classing of a given order agreed with a second analysis for all 137 antiferromagnets in our tests, so it is as sure as the calculated order and structure."}, "caution": "The crystal's structure or ground state is in some doubt; see the notes after the results.", "structure": {"cell": {"a": 3.165, "b": 18.548, "c": 4.027}, "sites": [["Ti", "4c", 0, 0.1948, 0.25], ["V", "4c", 0, 0.5618, 0.25], ["V", "4c", 0, 0.9504, 0.25], ["Ga", "4c", 0, 0.3394, 0.25]], "relaxed_in": "r²SCAN", "starting_structure": "a calculated one from the Alexandria database"}, "values": {"is_altermagnet": false, "largest_spin_moment_within_a_sphere_μB": 0.62}, "ground_state": {"method": "r²SCAN", "program": "dft", "energy_above_hull_meV_per_atom": 53, "magnetic_order": "antiferromagnetic"}, "notes_on_the_results": {"notes": ["In the calculated order, spins are opposed in half of the V1–V1 pairs at 3.05 Å and in all at 3.17 Å. An element's sites are numbered as they come in the structure. The real crystal's pattern can be another.", "It isn't an altermagnet, since a translation takes one spin's atoms to the other's, which makes the two spins' bands the same at every k-point. None of the orders that were searched is one.", "The remaining notes are on the crystal's structure and ground state.", "DFT often gives a metal weak moments that the real one lacks, so this one's may not be real.", "In its magnetic order, a distortion shifts atoms by up to 0.01 Å, which is averaged out in the structure that is given."]}}